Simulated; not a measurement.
{"formula": "HfFe", "space_group": "Pm-3m", "property": "magnetic ordering temperature, exchange couplings and magnons", "method": {"name": "r²SCAN linear response, with a classical Monte Carlo", "program": "The DFT code and UppASD 6.0.2"}, "notes": ["The spins are turned slightly, with all the electrons free to relax, and the energy is mapped on E = −Σ J e·e over pairs of unit vectors, so a positive J favours parallel spins.", "The Curie–Weiss temperature is much rougher than an ordering temperature, and can have the wrong sign where couplings compete.", "A coupling's neighbours are the number of such pairs that an atom of its first site has, on average.", "The values leave out spin–orbit coupling.", "The remaining notes are on the crystal's structure and ground state.", "r²SCAN puts the magnetic metals Cr, Fe and Co too low in energy beside many of their compounds, so one that has been made can seem unstable, most of all where that element is among its competing phases."], "caution": "Some of these results are doubtful; see the notes after them.", "values": {"neel_temperature_K": 254, "mean_field_temperature_K": 325, "curie_weiss_temperature_K": 55, "model_keeps_the_order": true, "magnon_bandwidth_meV": 336, "fastest_magnon_speed_km_per_s": 74, "slowest_magnon_speed_km_per_s": 41, "mean_spins_by_hirshfeld_partitioning_μB": {"Fe": 0.92}, "chief_couplings": [{"pair": "Fe–Fe", "distance_Å": 3.13, "neighbours": 4, "spins": "parallel", "J_meV": 11.6}, {"pair": "Fe–Fe", "distance_Å": 3.13, "neighbours": 2, "spins": "opposed", "J_meV": 4.6}, {"pair": "Fe–Fe", "distance_Å": 4.43, "neighbours": 8, "spins": "opposed", "J_meV": -3.5}, {"pair": "Fe–Fe", "distance_Å": 4.43, "neighbours": 4, "spins": "parallel", "J_meV": -2.4}, {"pair": "Fe–Fe", "distance_Å": 5.43, "neighbours": 8, "spins": "opposed", "J_meV": -3.1}, {"pair": "Fe–Fe", "distance_Å": 6.27, "neighbours": 4, "spins": "parallel", "J_meV": 5.6}, {"pair": "Fe–Fe", "distance_Å": 6.27, "neighbours": 2, "spins": "parallel", "J_meV": 2.9}, {"pair": "Fe–Fe", "distance_Å": 7.0, "neighbours": 8, "spins": "parallel", "J_meV": -0.7}, {"pair": "Fe–Fe", "distance_Å": 7.0, "neighbours": 16, "spins": "half opposed", "J_meV": 0.0}, {"pair": "Fe–Fe", "distance_Å": 9.4, "neighbours": 2, "spins": "opposed", "J_meV": -0.6}, {"pair": "Fe–Fe", "distance_Å": 9.4, "neighbours": 4, "spins": "parallel", "J_meV": 0.4}, {"pair": "Fe–Fe", "distance_Å": 9.4, "neighbours": 24, "spins": "33% opposed", "J_meV": -0.1}]}, "structure": {"cell": {"a": 3.133}, "sites": [["Hf", "1a", 0, 0, 0], ["Fe", "1b", 0.5, 0.5, 0.5]], "relaxed_in": "r²SCAN", "starting_structure": "a calculated one, made by putting other elements into a structure from the Materials Project or the Crystallography Open Database and relaxing it with the learned potential PET-OMat"}, "ground_state": {"method": "r²SCAN", "program": "dft", "energy_above_hull_meV_per_atom": 61, "magnetic_order": "antiferromagnetic"}, "notes_on_the_results": {"notes": ["The state that began with all its spins parallel has lost its moments, and lies 14 meV per spin above this order in r²SCAN, which is far less than parallel spins do in the model. So its spins don't follow the model, and none of these values can be relied on.", "In this calculation it is a metal. The spins of Fe are given the atoms' own moments, by Hirshfeld's partitioning, since the DFT code's figure for the moment that turns with each is much smaller, or of the other sign. The magnons depend on that choice, and are rough.", "All of one atom's couplings add up to: Fe +105 meV. In such a sum each counts as positive where it favours this order. The model fades them out between 12 and 24 Å, and each sum is of the faded ones, though the chief couplings are given whole. Pairs that the crystal's symmetry relates have different couplings in this order, which no Heisenberg model on a rigid lattice would give. One cause may be that the order strains the cell, so that the pairs' lengths differ from those listed by up to 0.06 Å. The couplings are therefore averaged for all but the magnons, and then add up to: Fe +84.1 meV. In the model, parallel spins lie 35 meV per spin above this order, with the structure held.", "In the model this order is stable against every small turn, so no spiral, canting or other order lies lower.", "Moments this small change their size as they turn, which the model leaves out, so the temperatures may be wrong by a factor of two or more. Couplings that oppose this order cancel 33% of those that favour it. The Monte Carlo's figure is sensitive to errors in that share.", "The magnons are from linear spin-wave theory without anisotropy. The higher magnons would be broadened by the electrons' spin flips. The model holds these small moments at a fixed size, so its magnons may be far off.", "The response is on a k-mesh of 1,600 points, with a smearing of 0.1 eV.", "A metal's distant couplings converge slowly. In our test on 142 metals of up to 16 atoms, by the force theorem, a k-mesh 1.5 times as fine, with the couplings faded out by 36 Å, changed the mean-field temperature by a median 1%. It changed those stiffnesses and magnon speeds that we would give as values by a median 3%, and one in ten by over 14%, and it reversed the order's stability against small turns in 9 of the metals.", "The remaining notes are on the crystal's structure and ground state.", "Learned potentials relaxed some other structures of this formula and put them higher, and DFT didn't calculate them, so one may still be lower.", "DFT often gives a metal weak moments that the real one lacks, so this one's may not be real.", "In its magnetic order, a distortion strains the crystal by up to 0.6%, which is averaged out in the structure that is given."]}, "run_times": {"this_property": ["r²SCAN single point (4 atoms, 216 k-points, spin-polarised, light settings): 8 s on 4 vCPUs (AMD EPYC).", "r²SCAN single point with exchange couplings (4 atoms, 1,600 k-points, spin-polarised): 11 min on 8 vCPUs (Intel Xeon).", "UppASD, classical Heisenberg Monte Carlo temperature scan with the model's ground state and spin waves (2 spins and 1,878 couplings per cell, supercells of some thousands of spins): 6.3 min on 4 vCPUs (AMD EPYC).", "Together these used 1.9 vCPU-hours."]}}